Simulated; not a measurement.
{"formula": "NaSr2CeS4", "space_group": "P2/m", "property": "magnetic ordering temperature, exchange couplings and magnons", "method": {"name": "r²SCAN linear response, with a classical Monte Carlo", "program": "The DFT code and UppASD 6.0.2", "known_error": "Our tests had too few crystals with such spins to give its error."}, "notes": ["These values belong to the calculated collinear order, which may well not be the real one, and another order would have others.", "The spins are turned slightly, with all the electrons free to relax, and the energy is mapped on E = −Σ J e·e over pairs of unit vectors, so a positive J favours parallel spins.", "The response is on a k-mesh of 72 points, with 172 empty bands and a smearing of 0.05 eV.", "The Curie–Weiss temperature is much rougher than an ordering temperature, and can have the wrong sign where couplings compete.", "With the same couplings, quantum spins S would have mean-field and Curie–Weiss temperatures (S + 1)/S times as large as these classical ones.", "The remaining notes are on the crystal's structure and ground state.", "r²SCAN leaves the 4f electron of trivalent Ce at the Fermi level, which can make an insulator a metal. A partly filled 4f shell has several states in r²SCAN, and a calculation can end in one that is up to 0.1 eV per atom above the lowest.", "Beside the open 4f shell of trivalent Ce, Eu or Yb, the gap in r²SCAN+rVV10 usually opens at the 4f levels, and was 4 to 8 times too narrow in our tests on five oxides.", "r²SCAN+rVV10 can choose the wrong magnetic order, or give one to a crystal that really has none."], "caution": "Some of these results are doubtful; see the notes after them.", "values": {"neel_temperature_K": null}, "structure": {"cell": {"a": 7.176, "b": 4.208, "c": 7.204, "beta": 108.84}, "sites": [["Na", "1a", 0, 0, 0], ["Sr", "1f", 0, 0.5, 0.5], ["Sr", "1g", 0.5, 0, 0.5], ["Ce", "1e", 0.5, 0.5, 0], ["S", "2m", 0.2575, 0, 0.7617], ["S", "2n", 0.2582, 0.5, 0.244]], "relaxed_in": "r²SCAN+rVV10", "starting_structure": "a calculated one from the Alexandria database"}, "ground_state": {"method": "r²SCAN+rVV10", "program": "dft", "energy_above_hull_meV_per_atom": 30, "magnetic_order": "antiferromagnetic", "kind_of_order_is_decided_in_this_method": false}, "notes_on_the_results": {"notes": ["Because of the f moments of Ce, none of the figures below is given as a value.", "In this calculation it is an insulator. Its spins are Ce 1.00 μB, with what they induce around them. Spin–orbit coupling is left out, and the functional describes the f moments of Ce badly, so what follows may be far from the truth.", "The chief couplings in meV, each with the first atom's number of such neighbours and how their spins lie: Ce–Ce +0.03 (2 at 4.21 Å, opposed), +0.02 (2 at 7.18 Å, parallel), +0.04 (2 at 7.20 Å, parallel).", "All of one atom's couplings add up to: Ce +0.09 meV. In such a sum each counts as positive where it favours this order. The model fades them out between 7 and 14 Å, and each sum is of the faded ones, though the chief couplings are given whole. Couplings that aren't listed change these sums markedly. In the model, parallel spins lie 0.01 meV per spin below this order, with the structure held.", "Cooled in UppASD, the model ends in a spiral or canted state, 0.02 meV per spin below this order. That gain is 25.7% of the cooled state's energy. In that state the Ce–Ce pairs at 4.21 Å that are opposed in this order have a mean cosine of +0.38, and the Ce–Ce pairs at 8.34 Å that are opposed in this order have a mean cosine of +0.38.", "In a classical Monte Carlo (UppASD) the cooled state orders at 0.24 K, against 0.47 K in mean field. That state isn't the collinear order that was calculated. Couplings from small turns may not hold so far from the calculated order, so they suggest only that turning some spins would lower it. The Curie–Weiss temperature is +0.44 K for these classical spins.", "In our tests this response put near neighbours' couplings up to about 4 meV too far in favour of the order that it started from. With couplings as weak as these, that can decide whether the order is stable, and raise its temperature and its magnons' energies and speeds.", "The remaining notes are on the crystal's structure and ground state.", "The magnetic order is undecided, since the states that were compared may fill their orbitals differently."]}, "run_times": {"this_property": ["r²SCAN single point (16 atoms, 40 k-points, spin-polarised, light settings): 13 s on 16 vCPUs (Intel Xeon).", "r²SCAN single point with exchange couplings (16 atoms, 72 k-points, spin-polarised): 4.4 min on 16 vCPUs (Intel Xeon).", "UppASD, classical Heisenberg Monte Carlo temperature scan with the model's ground state (2 spins and 46 couplings per cell, supercells of some thousands of spins): 29 s on 16 vCPUs (AMD EPYC).", "Together these used 82 vCPU-minutes."]}}